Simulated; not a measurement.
{"formula": "HgGaSCl", "space_group": "P3m1", "property": "effective masses", "method": {"name": "r²SCAN+rVV10 without spin–orbit coupling or phonons, as the bare bands' conductivity masses, averaged over each edge's carriers at 300 K", "program": "The DFT code and BoltzTraP2 26.3.1", "known_error": "In our tests against HSE06 with spin–orbit coupling, r²SCAN's mean masses were 8% off for the electrons of 12 semiconductors and 13% off for the holes of nine, which were mostly too light."}, "notes": ["A carrier's mass is the harmonic mean over directions.", "The distance to the next band is the least at one k-point, among the states within 0.1 eV of the edge.", "The remaining notes are on the crystal's structure and ground state.", "Without spin–orbit coupling, a narrow gap in r²SCAN+rVV10 of a compound of Sb, Te, Hg or Tl can be too wide as well as too narrow."], "caution": "The crystal's structure or ground state is in some doubt; see the notes after the results.", "structure": {"cell": {"a": 3.598, "c": 9.105}, "sites": [["Hg", "1a", 0, 0, 0], ["Ga", "1b", "1/3", "2/3", 0.4478], ["S", "1c", "2/3", "1/3", 0.3368], ["Cl", "1b", "1/3", "2/3", 0.681]], "relaxed_in": "r²SCAN+rVV10", "starting_structure": "a calculated one from the Alexandria database"}, "values": {"electron_mass_mₑ": 0.26, "electron_masses_by_direction_mₑ": {"in the ab plane": 0.23, "along c": 0.35}, "electron_density_of_states_mass_mₑ": 0.26, "effective_density_of_conduction_states_at_300_K_per_cm3": 3.4e+18, "conduction_bottom_at": "A", "distance_to_the_next_conduction_band_eV": 2.27, "hole_mass_mₑ": 0.63, "hole_masses_by_direction_mₑ": {"in the ab plane": 0.48, "along c": 1.6}, "hole_density_of_states_mass_mₑ": 1.1, "effective_density_of_valence_states_at_300_K_per_cm3": 2.8e+19, "valence_top_at": "H", "distance_to_the_next_valence_band_eV": 2.77}, "ground_state": {"method": "r²SCAN+rVV10", "program": "dft", "energy_above_hull_meV_per_atom": 57, "magnetic_order": "none"}, "notes_on_the_results": {"notes": ["The remaining notes are on the crystal's structure and ground state.", "The crystal's relaxation moved far from the starting structure.", "The crystal's relaxation began in space group Cm with 4 atoms in the primitive cell, and ended within 0.03 Å of the higher symmetry of space group P3m1."]}, "run_times": {"this_property": ["r²SCAN+rVV10 single point with band energies, 5 runs (4 atoms, 98 k-points): from 11 s (bands at 298 k-points) to 25 s (bands at 320 k-points) on 4 vCPUs (Intel Xeon), summing to 1.7 min.", "BoltzTraP2, band interpolation and Boltzmann transport (4 atoms, 2 bands, 686 irreducible k-points): 8 s on 4 vCPUs (AMD EPYC).", "Together these used 7.3 vCPU-minutes."]}}